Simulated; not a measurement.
{"formula": "Au12In3Al", "space_group": "P4/mmm", "property": "optical response and colour of a metal", "method": {"name": "r²SCAN", "program": "dft", "known_error": "In our tests on 21 metals, its reflectance near 633 nm missed the measured one by 4 percentage points in the median, but by 19 to 28 in copper, TiN and AuAl₂, and in an earlier test by 38 in VN."}, "notes": ["The spectrum is that of independent particles, without local fields or spin–orbit coupling. The free electrons' damping isn't calculated, but taken as 0.1 eV. The transitions between bands are smeared by 0.1 eV, and their lifetimes, which would smooth peaks and dips, are left out.", "A reflectance is a flat surface's at normal incidence, and the colour is that of its mirror reflection in daylight. They and ε are means over polarisations. The film is free-standing and has that mean ε, and the sunlight is AM1.5G. The sphere is far smaller than the wavelength, and a value for a range is a mean over photon energy.", "r²SCAN puts the filled d bands of Au too high, so any transitions from them begin too low, in a true metal by some tenths of an eV.", "The lowest plasmon is taken as the first energy at which ε₁ rises through zero with an ε₂ under 2, or under 5 if that zero is sharp."], "structure": {"cell": {"a": 4.165, "c": 16.607}, "sites": [["Au", "1a", 0, 0, 0], ["Au", "1b", 0, 0, 0.5], ["Au", "2g", 0, 0, 0.2556], ["Au", "4i", 0, 0.5, 0.1275], ["Au", "4i", 0, 0.5, 0.3837], ["In", "1c", 0.5, 0.5, 0], ["In", "2h", 0.5, 0.5, 0.2544], ["Al", "1d", 0.5, 0.5, 0.5]], "relaxed_in": "r²SCAN", "starting_structure": "a calculated one from the Alexandria database"}, "values": {"unscreened_plasma_energy_of_free_electrons_eV": 7.69, "least_unscreened_plasma_energy_over_polarisations_eV": 7.51, "polarisation_of_plasmon_and_onset": "none, as they are those of the mean ε", "lowest_plasmon_eV": null, "interband_onset_eV": null, "reflectance_percent": {"450 nm": 60, "550 nm": 69, "633 nm": 74, "650 nm": 75}, "permittivity_at_633_nm": {"ε1": -14, "ε2": 11}, "interband_ε2": {"0.5 eV": 38, "0.75 eV": 9.2, "1 eV": 6.4, "1.25 eV": 12, "1.5 eV": 13, "2 eV": 10, "3 eV": 7.0, "5 eV": 4.9}, "plasmonic_quality_−ε1/ε2_at_633_nm": 1.2, "colour_CIELAB": {"L*": 86, "a*": 1, "b*": 8, "C*": 8}, "sunlight_absorbed_by_an_opaque_piece_percent": 23, "daylight_through_a_10_nm_film_percent": 34, "width_of_hyperbolic_range_eV": 0.0, "absorption_of_a_small_sphere_in_water_um2_per_um3": {"400 to 700 nm": 24, "700 to 1350 nm": 2.7}, "mean_interband_ε2_from_800_to_2500_nm": 12}, "ground_state": {"method": "r²SCAN", "program": "dft", "energy_above_hull_meV_per_atom": 44, "magnetic_order": "none"}, "notes_on_the_results": {"notes": ["The free electrons' plasma energy is 7.69 eV (7.8 across c and 7.5 along c). The mean ε₁ first rises through zero at 5.69 eV, but with an ε₂ of 4.7 that is too damped to count as a plasmon. With such a loss a zero counts only if its width is under a fifth of its energy, and this one's width is more than that energy. The mean ε has no plasmon up to 22 eV.", "Up to 8 eV, the mean ε₂ of the transitions between bands has a local peak of 13 at 1.5 eV. It is already over 1 at 0.3 eV, the lowest energy that is looked at, so no onset is given.", "The absorption of a small sphere of it in water has no strong, clear peak between 0.5 and 5 eV, but rises to 86 μm² per μm³ by 5 eV. The sphere's plasmon needs ε₁ near −3.5 and a small ε₂."]}, "run_times": {"this_property": ["r²SCAN single point with independent-particle optics (16 atoms, 256 k-points, 128-point k-mesh for the optics, 224 bands, k·p interpolation between the k-points): 4.7 min on 4 vCPUs (Intel Xeon)."]}}